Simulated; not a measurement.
{"property": "how strain changes a point defect's energies", "host": "θ-phase CuAl2", "formula": "CuAl2", "defect": "Nb on a site of Cu", "symbol": "Nb_Cu", "method": "Plane-wave PAW DFT, in a supercell of 96 sites with 6×6×6 k-points, Methfessel–Paxton smearing of 0.2 eV and the defect's own symmetry, at 0 K and without vibrations, dispersion or spin–orbit coupling. It started on that site and was rattled and relaxed, and no other site was searched. PBEsol relaxed the atoms to 0.005 eV/Å without strain, and to 0.01 at each strain of the series. r²SCAN and RPBE each moved the atoms again, without strain. Each method has its own lattice and elastic constants, and its cutoff's middle is 390 eV in PBEsol, 450 eV in r²SCAN and 390 eV in RPBE. Each relaxed cell was searched for lower electronic states of that symmetry. A strained one starts from the unstrained structure and magnetic order, so another form may come lower under strain. Dipoles come from the stress less the perfect supercell's, averaged over the defect's own symmetry.", "known_error": "On about 4×4×4 k-points the main method (PBEsol, or RPBE in Fe, Co and Ni) missed 63 measured volumes of solutes and vacancies in elemental metals by just over 25% of their mean size on average, with every clear sign right, which narrowly fails a mark that was set beforehand. It was worst in iron and for both vacancies that were checked, whose contractions came out about twice the measured ones. No compound was checked. The series' departures from straight lines depend on the k-mesh, and are unsure.", "definitions": "Strain and stress are positive in tension. The conventional cell's a lies along x and its b in the plane of x and y, and tensors are listed as xx, yy, zz, yz, xz and xy. The elastic dipole is minus the formation energy's slope in the strain, with the atoms' chemical potentials fixed. The relaxation volume is that energy's slope in the pressure, where 1 Å³ is 6.24 meV/GPa. It's the crystal's change of volume at a fixed number of sites. An atom's listed neighbours are only its nearest, and may leave out bonds that are over about a tenth longer. Under biaxial strain the crystal is a film on the named plane with a free face, and under uniaxial stress a bar along the named direction with free sides, both by linear elasticity.", "notes": ["In this host the slopes under biaxial strain or uniaxial stress may depend on the k-mesh. In three of eight repeats on a finer k-mesh in non-cubic metals, a single defect's slope under biaxial strain or uniaxial stress moved by 12 to 17%, while its volume held."], "host_crystal": {"space_group": "I4/mcm", "a_b_c_Å": {"PBEsol": [5.999, 5.999, 4.818], "r²SCAN": [6.001, 6.001, 4.8], "RPBE": [6.107, 6.107, 4.913]}, "volume_per_atom_Å3": {"PBEsol": 14.45, "r²SCAN": 14.4, "RPBE": 15.27}, "bulk_modulus_GPa": {"PBEsol": 109, "r²SCAN": 114, "RPBE": 94}, "elastic_constants_in_PBEsol_GPa": {"C11": 186, "C12": 78, "C13": 65, "C33": 194, "C44": 33, "C66": 54}}, "structure_in_PBEsol": {"point_group_within_0.04_Å": "422", "in_words": "One Nb has 2 Cu at 2.48 Å and 8 Al at 2.66 Å, and lies on a site of Cu, which in the perfect crystal has 10 neighbours at a mean 2.53 Å.", "nearest_atoms_Å": ["Nb 0.00 0.00 0.00", "Cu 0.00 0.00 2.48", "Cu 0.00 0.00 -2.48", "Al 2.14 -1.00 1.23", "Al 2.14 1.00 -1.23", "Al 1.00 2.14 1.23", "Al -2.14 1.00 1.23", "Al -1.00 -2.14 1.23", "Al 1.00 -2.14 -1.23", "Al -1.00 2.14 -1.23", "Al -2.14 -1.00 -1.23"]}, "Bader_charges_and_volumes_in_PBEsol": "Nb -0.85 e and 21.2 Å³; the perfect host's Al +0.90 e and 11.9 Å³; the perfect host's Cu -1.81 e and 19.5 Å³", "elastic_dipole_eV": {"PBEsol": [9.0, 9.0, 10.4, 0.0, 0.0, 0.0], "r²SCAN": [10.0, 10.0, 11.7, 0.0, 0.0, 0.0], "RPBE": [7.9, 7.9, 9.1, 0.0, 0.0, 0.0]}, "relaxation_volume_Å3": {"PBEsol": 13.9, "r²SCAN": 14.9, "RPBE": 14.2}, "slopes_of_the_formation_energy": {"meV_per_%_of_biaxial_strain": {"(0 0 1)": {"PBEsol": -109, "r²SCAN": -120, "RPBE": -101}}, "meV_per_%_of_strain_under_uniaxial_stress": {"[1 0 0]": {"PBEsol": -36, "r²SCAN": -38, "RPBE": -32}}}, "agreement_of_the_methods": "Each of the defect's volumes and slopes has 3 methods. Of the 3 that aren't close to zero, they agree on every sign, and their range is a median 15% of the largest size.", "series_in_PBEsol": {"hydrostatic_pressure": {"volume_change_%": [-1.5, 0.0, 1.5], "pressure_GPa": [1.69, 0.0, -1.58], "defect": {"change_in_formation_energy_meV": [146, 0, -139], "mean_distance_from_Nb_to_its_2_nearest_Cu_Å": [2.465, 2.477, 2.49]}}, "biaxial_strain_on_(0 0 1)": {"strain_%": [-2.0, -1.0, 0.0, 1.0, 2.0], "stress_GPa": [-4.53, -2.26, 0.0, 2.13, 4.16], "volume_change_per_unit_strain": 1.33, "defect": {"change_in_formation_energy_meV": [244, 116, 0, -110, -229], "mean_distance_from_Nb_to_its_2_nearest_Cu_Å": [2.516, 2.496, 2.477, 2.459, 2.441]}}, "uniaxial_stress_along_[1 0 0]": {"strain_%": [-1.0, 0.0, 1.0], "stress_GPa": [-1.43, 0.0, 1.45], "volume_change_per_unit_strain": 0.44, "defect": {"change_in_formation_energy_meV": [35, 0, -38], "mean_distance_from_Nb_to_its_2_nearest_Cu_Å": [2.484, 2.477, 2.472]}}}, "run_times": ["PBEsol relaxation, in the DFT code (96 atoms): 15 s on 32 vCPUs (AMD EPYC).", "PBEsol relaxation and search for lower states of the perfect supercell, in the DFT code (96 atoms): 37 s on 32 vCPUs (AMD EPYC).", "PBEsol relaxation and search for lower states, in the DFT code (96 atoms): 1,158 s on 32 vCPUs (Intel Xeon).", "PBEsol relaxations and searches for lower states under strain of the perfect supercell, in the DFT code, 3 runs (96 atoms): 70 to 139 s each on 32 vCPUs (AMD EPYC).", "PBEsol relaxations and searches for lower states under strain, in the DFT code, 3 runs (96 atoms): 799 to 1,319 s each on 32 vCPUs (AMD EPYC, Intel Xeon).", "r²SCAN relaxation and search for lower states of the perfect supercell, in the DFT code (96 atoms): 51 s on 32 vCPUs (AMD EPYC).", "r²SCAN relaxation and search for lower states, in the DFT code (96 atoms): 715 s on 32 vCPUs (Intel Xeon).", "RPBE relaxation and search for lower states of the perfect supercell, in the DFT code (96 atoms): 33 s on 32 vCPUs (AMD EPYC).", "RPBE relaxation and search for lower states, in the DFT code (96 atoms): 191 s on 32 vCPUs (AMD EPYC)."]}